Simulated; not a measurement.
{"formula": "Rb3Mg2CdF9", "space_group": "P-3m1", "property": "orbital make-up of the electronic states", "method": {"name": "r²SCAN, with Löwdin's projections of the states", "program": "our DFT code", "known_error": "In our tests on 61 crystals, our DFT code and VASP agreed within 0.05 eV on a centre and 1 point on a share nine times in ten, but another choice of orbitals often changes a share by 10 to 60% of itself, and typically moves a centre by 0.1 eV, or by 0.3 for an early metal's d and 0.7 for a metal's p."}, "notes": ["Our DFT code projects the states on free atoms' orbitals, made orthogonal by Löwdin's method, and our own script averages over energy, so counts and shares are approximate.", "A shell's centre is the mean energy of the middle 80% of its filled states, over all its element's atoms, and its marks are the means around their 10% and 90% points. Its count includes its share of the bonds, so a formally empty shell has one too.", "What a shell has below the lowest energy that is counted, as in the 2s bands of N, O and F, is left out, so its count can be short.", "In our tests against measurement (in arXiv:1505.05245 and arXiv:2007.11150), r²SCAN put the d states of Zn and Cd 1.6 to 3.2 eV too high.", "Energies are from the valence-band top, and states are counted down to −12 eV, or −17 for Rb 4p and Cd 4d. A shell may have gaps between its marks, so its centre is a mean and needn't be a level. Weight in a distant band can pull a mark far out, and the centre too.", "The shares of the highest filled and the lowest empty state are means over any states that are degenerate with them. Those within 0.3 eV can differ, since a flatter band nearby can outweigh that state.", "These states are calculated without spin–orbit coupling, which would split Rb 4p.", "The remaining notes are on the crystal's structure and ground state.", "The gap of a halide in r²SCAN is typically 25 to 35% too narrow, by our tests."], "caution": "Some of these results are doubtful; see the notes after them.", "values": {"filled_shells": {"Rb 4p": {"electrons_per_atom": 6.0, "centre_eV": -6.74, "lower_mark_eV": -6.9, "upper_mark_eV": -6.2}, "Cd 4d": {"electrons_per_atom": 9.9, "centre_eV": -4.54, "lower_mark_eV": -5.1, "upper_mark_eV": -2.0}, "F 2p": {"electrons_per_atom": 5.8, "centre_eV": -1.16, "lower_mark_eV": -2.8, "upper_mark_eV": -0.3}}, "shares_within_0.3_eV_of_the_valence_band_top_percent": {"F 2p": 88, "Cd 4d": 11, "the rest": 1}, "shares_within_0.3_eV_of_the_conduction_band_bottom_percent": {"F 2p": 8, "the rest": 92}, "shares_of_the_highest_filled_state_percent": {"F 2p": 83, "Cd 4d": 16, "the rest": 1}, "shares_of_the_lowest_empty_state_percent": {"F 2p": 6, "the rest": 94}}, "structure": {"cell": {"a": 5.885, "c": 7.239}, "sites": [["Rb", "1a", 0, 0, 0], ["Rb", "2d", "1/3", "2/3", 0.3348], ["Mg", "2d", "1/3", "2/3", 0.846], ["Cd", "1b", 0, 0, 0.5], ["F", "3e", 0.5, 0, 0], ["F", "6i", 0.1757, 0.8243, 0.6816]], "relaxed_in": "r²SCAN", "starting_structure": "a calculated one from the Alexandria database"}, "ground_state": {"method": "r²SCAN", "program": "our DFT code", "energy_above_hull_meV_per_atom": 2, "magnetic_order": "none"}, "notes_on_the_results": {"notes": ["The highest energy at which Rb 4p holds most of the states is −6.46 eV, and the next band begins 1.30 eV above that.", "The rest of the states lies in shells that aren't named, such as most elements' outer s, or in no orbital, as between the atoms. At the conduction-band bottom it is so large that the named shells are a poor description. Most metals' empty p shells aren't projected on, so their neighbours' counts and shares take in part of that weight."]}, "run_times": {"this_property": ["Our DFT code, r²SCAN single point with density of states (15 atoms, 100 k-points, 968-point k-mesh for the density of states): 17 s on 16 vCPUs (Intel Xeon)."]}}